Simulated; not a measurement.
{"formula": "NiGe2", "space_group": "Cmce", "property": "vacancy", "of": {"defect": "Ge vacancy", "site": ["Ge", "8e", 0.25, 0.2445, 0.25], "charge": 0}, "method": {"name": "r²SCAN supercell, relaxed in a fixed cell", "program": "dft", "known_error": "In 25 pure metals the vacancy's energy was 0.3 eV from the measured one on average and up to 1.1 eV off; no alloy or metallic compound was checked, and of magnetic compounds only two oxides, whose O vacancies were 0.3 and 0.9 eV too high."}, "notes": ["It is in a supercell of 72 atoms that repeats every 10.8 Å.", "An element's sites are numbered in the order in which the structure lists them.", "The remaining notes are on the crystal's structure and ground state.", "A real form can lie above another if it is made at high pressure or temperature. DFT can also misrank two forms, as r²SCAN puts rutile above anatase, and hcp Co above bcc."], "caution": "Some of these results are doubtful; see the notes after them.", "values": {"formation_energy_with_its_atom_put_in_its_element_eV": 0.22, "the_same_with_no_atom_moved_eV": 0.82, "element_as": "Ge (space group Fd-3m)", "change_of_net_moment_muB": 0.0}, "structure": {"cell": {"a": 10.806, "b": 5.74, "c": 5.731}, "sites": [["Ni", "8d", 0.1156, 0, 0], ["Ge", "8e", 0.25, 0.2445, 0.25], ["Ge", "8f", 0, 0.1546, 0.3434]], "relaxed_in": "r²SCAN", "starting_structure": "a calculated one from the Materials Project"}, "ground_state": {"method": "r²SCAN", "program": "dft", "energy_above_hull_meV_per_atom": 89, "magnetic_order": "none"}, "notes_on_the_results": {"notes": ["Of the sites that DFT relaxed, the cheapest is Ge1.", "Relaxing moves the nearest atoms: 4 Ni by 0.11 Å outwards on average; 6 Ge by 0.20 Å inwards on average.", "The final run's finer k-points raised the vacancy's energy by 0.19 eV, which is included. A learned potential (PET-OMat) gave DFT its first guesses. It also pushed the atoms around this vacancy to look for other minima, and the lowest that it reached in that way led DFT to a higher form. Also relaxed: Ge2, 0.25 eV higher (its largest move is Ge's 0.21 Å); Ge1 from a pushed guess, 0.31 eV higher (its largest move is Ni's 2.32 Å and its shortest new contact is Ge–Ni at 2.53 Å). That comparison is only on the relaxation's coarser k-points.", "The crystal lies above a mixture that has elemental Ge, so Ge's chemical potential in it may be above the element's, which would raise the energy by as much.", "The remaining notes are on the crystal's structure and ground state.", "Another structure of this formula, one built by analogy with a form of NiSi₂, in space group Fm-3m, lies 26 meV per atom below the crystal."]}, "run_times": {"this_property": ["The learned potential PET-OMat, relaxations of a supercell with a vacancy (71 atoms, 2 defect positions): 42 s on 16 vCPUs (Intel Xeon).", "r²SCAN relaxation in a fixed cell, 4 runs (16 k-points, 4 steps): from 62 s to 3.8 min (both of those: 71 atoms) on 16 vCPUs, summing to 8.0 min.", "r²SCAN single point, 10 runs: from 17 s (12 atoms, 864 k-points) to 5.6 min (71 atoms, 144 k-points) on 16 vCPUs (AMD EPYC), summing to 22 min.", "r²SCAN single point (12 atoms, 96 k-points): 10 s on 4 vCPUs (AMD EPYC).", "Together these used 8.2 vCPU-hours.", "Its runs, timed or not, include those on the perfect crystal, but not any shared ones behind its element's energy."]}}